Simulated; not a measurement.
{"formula": "CaIr2Al9", "space_group": "I4_1/amd", "property": "electric field gradients and quadrupole couplings", "method": {"name": "r²SCAN", "program": "dft", "known_error": "These runs use's own PAW data, which differ from the ground state's."}, "notes": ["The gradients are for atoms at rest. Vzz is the tensor's principal value of largest size. A coupling is the size of eQVzz/h, for the isotope's tabulated quadrupole moment Q (Stone, IAEA, INDC(NDS)-0833, 2021). A site's number counts its element's sites in the structure's order.", "Spin–orbit coupling is left out, which can move the gradients at and beside Ir. In our tests it moved some heavy elements' by next to nothing, and Bi's in Bi₂Se₃ by over half."], "caution": "Some of these results are doubtful; see the notes after them.", "structure": {"origin_choice": 2, "cell": {"a": 10.764, "c": 6.848}, "sites": [["Ca", "4a", 0, 0.75, 0.125], ["Ir", "8d", 0, 0, 0.5], ["Al", "4b", 0, 0.25, 0.375], ["Al", "32i", 0.1226, 0.0502, 0.1844]], "relaxed_in": "r²SCAN", "starting_structure": "a calculated one from the Alexandria database"}, "values": {"sites": {"Ca": {"Vzz_1e21_V_per_m2": -0.99, "asymmetry": 0.0, "isotope": "43Ca", "quadrupole_coupling_size_MHz": 0.979, "highest_NQR_line_MHz": 0.21}, "Ir": {"Vzz_1e21_V_per_m2": 12.5, "asymmetry": 0.66, "Vzz_axis": "at 58° to its shortest bond (to Al)", "isotope": "191Ir", "quadrupole_coupling_size_MHz": 247, "highest_NQR_line_MHz": 132}, "Al1": {"Vzz_1e21_V_per_m2": 0.29, "asymmetry": 0.0, "isotope": "27Al", "quadrupole_coupling_size_MHz": 1.04, "highest_NQR_line_MHz": 0.313}, "Al2": {"Vzz_1e21_V_per_m2": -1.81, "asymmetry": 0.51, "isotope": "27Al", "quadrupole_coupling_size_MHz": 6.41, "highest_NQR_line_MHz": 1.84}}}, "ground_state": {"method": "r²SCAN", "program": "dft", "energy_above_hull_meV_per_atom": 54, "magnetic_order": "none"}, "notes_on_the_results": {"notes": ["By Löwdin's projections in the DFT code, Ir's d orbitals hold 8.22 electrons, and dxy + dx²−y² − (dxz + dyz)/2 − dz² is −0.06, with z along the axis of Vzz. These counts move charge from anions to cations, so they compare only between sites with like neighbours, and to about 0.03 electron. A positive imbalance makes Vzz more positive, but uneven p orbitals, which aren't counted, often outweigh it.", "The gradient at Ir is less sure than the known error says.", "At Ca, Al1 and Al2, a coarser mesh of k-points may change the gradient by up to a quarter, or by 0.04 × 10²¹ V/m² where it is small."]}, "run_times": {"this_property": ["r²SCAN single point with electric field gradients (24 atoms, 500 k-points): 63 s on 4 vCPUs (Intel Xeon).", "r²SCAN single point with electric field gradients on a coarser k-mesh as a check (24 atoms, 256 k-points): 64 s on 4 vCPUs (Intel Xeon).", "r²SCAN single point (24 atoms, 256 k-points): 14 s on 16 vCPUs (AMD EPYC).", "Together these used 12 vCPU-minutes."]}}